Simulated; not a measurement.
{"formula": "LiDyS2", "space_group": "R-3m", "property": "Seebeck coefficient against doping and temperature", "of": {"carriers": "electrons"}, "method": {"name": "Boltzmann equation at a constant relaxation time, on HSE06's bands without spin–orbit coupling, as our own script fitted them to its levels and r²SCAN's", "program": "Our DFT code and BoltzTraP2 26.3.1", "known_error": "In our only tests with gaps over 1 eV in r²SCAN, on three oxides and TiCoSb, whose gaps reach 2.2 eV, it fell short of all 14 measured coefficients, typically by a third. Those tests were with spin–orbit coupling."}, "notes": ["BoltzTraP2 interpolated the bands from 306 k-points that symmetry leaves distinct, and misses further points near the edges by about 3 meV.", "Each mass is that of one parabolic band with as many electrons and the same conductivity or Seebeck coefficient.", "The values without an axis are for grains of all orientations side by side.", "While one sign of carrier conducts, the coefficient depends on how the relaxation time changes with energy, and not on its length. The second set of values has scattering in proportion to the density of states, which in doped crystals missed measurements by more, nearly always falling short, and sometimes had the wrong sign.", "The highest power factor is sought among the dopings of 10¹⁷ to 10²¹ per cm³ that give the coefficient the carriers' own sign, and leave the Fermi level within 0.5 eV of the gap.", "Doping only moves the Fermi level in the static crystal's bands, which is crude at 10²¹ per cm³. Phonon drag and polarons are left out, and whether the crystal can be so doped or so heated isn't calculated.", "The remaining notes are on the crystal's structure and ground state.", "Dy is calculated as trivalent, with its 4f electrons held in the core, so their moment and levels are left out. Its PAW file is pslibrary's, regenerated with an added f projector that was set by agreement with VASP.", "The gap in r²SCAN is usually too narrow, but the 4f levels that are left out, above all Pr's and Tb's, can really lie inside a wide gap, and make the real one narrower still."], "caution": "Some of these results are doubtful; see the notes after them.", "values": {"net_doping_per_cm3": [1e+18, 1e+19, 1e+20, 1e+21], "seebeck_coefficient_microvolt_per_K": {"300 K": [-508, -312, -134, -35], "600 K": [-599, -401, -211, -69], "900 K": [-653, -455, -261, -100]}, "seebeck_coefficient_with_scattering_by_density_of_states_microvolt_per_K": {"300 K": [-458, -264, -99, -18], "600 K": [-549, -352, -166, -39], "900 K": [-601, -404, -212, -60]}, "seebeck_coefficient_by_axis_microvolt_per_K": {"a": {"300 K": [-509, -313, -135, -36], "600 K": [-600, -403, -212, -71], "900 K": [-655, -457, -264, -103]}, "c": {"300 K": [-507, -311, -133, -32], "600 K": [-596, -398, -208, -63], "900 K": [-647, -449, -255, -90]}}, "conductivity_over_relaxation_time_1e18_per_ohm_m_s": {"300 K": [0.063, 0.63, 6.2, 55], "600 K": [0.061, 0.61, 6.0, 54], "900 K": [0.059, 0.59, 5.8, 53]}, "conductivity_over_relaxation_time_by_axis_1e18_per_ohm_m_s": {"a": {"300 K": [0.067, 0.67, 6.6, 60], "600 K": [0.065, 0.65, 6.5, 60], "900 K": [0.064, 0.64, 6.3, 59]}, "c": {"300 K": [0.054, 0.54, 5.3, 44], "600 K": [0.052, 0.52, 5.1, 43], "900 K": [0.049, 0.49, 4.8, 42]}}, "fermi_level_above_the_conduction_band_bottom_eV": {"300 K": [-0.09, -0.03, 0.06, 0.3], "600 K": [-0.23, -0.11, 0.03, 0.29], "900 K": [-0.4, -0.22, -0.02, 0.28]}, "conductivity_mass_in_electron_masses": {"300 K": [0.45, 0.45, 0.46, 0.51], "600 K": [0.46, 0.46, 0.47, 0.52], "900 K": [0.48, 0.48, 0.49, 0.53]}, "seebeck_mass_in_electron_masses": {"300 K": [1.1, 1.1, 1.1, 1.2], "600 K": [1.1, 1.1, 1.1, 1.2], "900 K": [1.1, 1.1, 1.2, 1.2]}, "highest_power_factor_over_relaxation_time_1e10_W_per_m_K2_s": {"300 K": 11, "600 K": 31, "900 K": 55}, "doping_at_that_power_factor_per_cm3": {"300 K": 1e+20, "600 K": 3e+20, "900 K": 5e+20}, "seebeck_coefficient_at_that_power_factor_microvolt_per_K": {"300 K": -134, "600 K": -136, "900 K": -136}, "gap_of_these_bands_eV": 2.84}, "structure": {"cell": {"a": 3.903, "c": 18.51}, "sites": [["Li", "3a", 0, 0, 0], ["Dy", "3b", 0, 0, 0.5], ["S", "6c", 0, 0, 0.2498]], "relaxed_in": "r²SCAN", "starting_structure": "a calculated one from the Materials Project"}, "ground_state": {"method": "r²SCAN", "program": "our DFT code", "energy_above_hull_meV_per_atom": 0, "magnetic_order_without_4f_moments": "none"}, "notes_on_the_results": {"notes": ["The bands are r²SCAN's, corrected by a fit to HSE06's own levels at 58 k-points. Near the edges the fit misses a point that is left out of it by about 1 meV, on average.", "The bands have a gap of 2.84 eV, against a gap of 2.33 eV in r²SCAN. The 4f electrons of Dy are held in the core. That leaves out their moments, which would scatter the carriers, and their levels, which may lie in the gap and trap them.", "Within 0.3 eV of their bottom, the conduction bands have minima at the zone-boundary point k = (0, 0.5, 1) (3 valleys). Here k is in the reciprocal axes of the conventional cell. Valleys with a barrier of under 15 meV between them count as one.", "These bands leave out spin–orbit coupling, which our DFT code can't give with the PAW files that we made to hold 4f in the core. It would change the coefficient wherever it splits or moves a band's edge. In VASP's r²SCAN, the bands have a gap of 2.33 eV with it, and a gap of 2.35 eV without.", "The remaining notes are on the crystal's structure and ground state.", "Only estimates put some other structures of this formula higher, so one may still be lower. They rest partly on a stored DFT result in VASP's r²SCAN, shifted by a fit to the scale of our DFT code's r²SCAN, and partly on a structure that a learned potential relaxed, and DFT didn't."]}, "run_times": {"this_property": ["Our DFT code, r²SCAN single point with band energies, 4 runs (4 atoms, 108 k-points): from 5 s (bands at 58 k-points) to 9 s (bands at 163 k-points) on 4 vCPUs (AMD EPYC), summing to 24 s.", "Gaussian-process model of a hybrid's correction to the bands, 3 runs: 1 to 3 s each on 4 vCPUs (Intel Xeon), summing to 6 s.", "Our DFT code, HSE06 single point with band energies, 2 runs (4 atoms, 64 k-points, light settings): 49 s (bands at 20 k-points) and 81 s (bands at 28 k-points) on 16 vCPUs (AMD EPYC).", "BoltzTraP2, band interpolation and Boltzmann transport (4 atoms, 4 bands, 306 irreducible k-points): 7 s on 4 vCPUs (Intel Xeon).", "BoltzTraP2, band interpolation and search for valleys (4 atoms, 4 bands, 306 irreducible k-points): 5 s on 4 vCPUs (Intel Xeon).", "Together these used 37 vCPU-minutes."]}}